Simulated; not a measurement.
{"formula": "LaBiAl2O6", "space_group": "Imm2", "property": "Pockels effect", "method": {"name": "r²SCAN perturbation theory for χ⁽²⁾, the Raman tensors, the Born charges and the vibrations at Γ, in a clamped cell at 0 K and at low optical frequency", "program": "The DFT code, with our own scripts for combining those by Veithen, Gonze and Ghosez's formula", "known_error": "In our tests on ten bulk crystals with gaps over 1.5 eV in r²SCAN, a main entry was typically 16% from the measured one and 0.6 to 1.3 times it, but three or four times off against films of AlN and GaN, and other entries were rougher."}, "notes": ["r is in Voigt's notation, with x, y and z along a, b and c. Symmetry gives the entries that aren't listed, and all change sign in the inverted crystal.", "Each largest value is over all polarisations of the light and directions of the field. The field's sense, which isn't given, is the one that makes r positive, and its parts' signs follow that.", "A field E changes the refractive index n by −n³rE/2.", "A direction in square brackets is a lattice vector's.", "Where a cation has a lone pair, as Pb, Bi and Sn can, r²SCAN can greatly overstate the polar distortion, as it did in PbTiO₃ and Sn₂P₂S₆.", "The tests that give the known error had no compound of Bi.", "The values leave out spin–orbit coupling.", "The remaining notes are on the crystal's structure and ground state.", "With spin–orbit coupling a gap in r²SCAN is usually too narrow, so it needn't be nearer the real one than the gap without."], "structure": {"cell": {"a": 5.377, "b": 7.542, "c": 5.423}, "sites": [["La", "2a", 0, 0, 0], ["Bi", "2b", 0, 0.5, 0.0525], ["Al", "4d", 0, 0.2464, 0.4907], ["O", "2a", 0, 0, 0.4446], ["O", "2b", 0, 0.5, 0.4931], ["O", "8e", 0.2455, 0.273, 0.2273]], "relaxed_in": "r²SCAN", "starting_structure": "a calculated one, made by putting other elements into a structure from the Materials Project or the Crystallography Open Database and relaxing it with the learned potential PET-OMat"}, "values": {"largest_r_pm_per_V": 35.8, "largest_n3r_pm_per_V": 394, "largest_n3r_over_the_permittivity_along_the_field_pm_per_V": 6.56, "of_the_largest_r": {"light_polarised": "along [101]", "field": "at θ = 72° from z and φ = 0° from x", "electrons_part_pm_per_V": 1.35, "ions_part_pm_per_V": 34.5, "clamped_permittivity_along_the_field": 93.0, "vibrations_that_give_most": [{"frequency_cm-1": 47, "part_pm_per_V": 24.8, "kinetic_energy": "66% on O and 27% on Bi"}, {"frequency_cm-1": 147, "part_pm_per_V": 4.36, "kinetic_energy": "52% on La and 40% on O"}]}, "of_the_largest_n3r_over_the_permittivity": {"light_polarised": "along [101]", "field": "at θ = 21° from z and φ = 0° from x", "refractive_index": 2.223, "r_pm_per_V": 22.5, "electrons_part_pm_per_V": 1.12, "ions_part_pm_per_V": 21.4, "clamped_permittivity_along_the_field": 37.7, "vibrations_that_give_most": [{"frequency_cm-1": 47, "part_pm_per_V": 9.19, "kinetic_energy": "66% on O and 27% on Bi"}, {"frequency_cm-1": 118, "part_pm_per_V": 5.37, "kinetic_energy": "43% on Bi, 38% on O and 13% on La"}]}, "r_pm_per_V": {"r51": 34.0, "r33": 12.8, "r13": 9.66, "r42": 5.08, "r23": 2.2}, "electrons_parts_pm_per_V": {"r51": 1.17, "r33": 0.39, "r13": 1.13, "r42": 0.07, "r23": 0.07}, "ions_parts_pm_per_V": {"r51": 32.9, "r33": 12.4, "r13": 8.53, "r42": 5.01, "r23": 2.13}, "refractive_indices_for_light_polarised": {"along a": 2.244, "along b": 2.232, "along c": 2.204}}, "ground_state": {"method": "r²SCAN", "program": "dft", "energy_above_hull_meV_per_atom": 34, "magnetic_order": "none"}, "notes_on_the_results": {"notes": ["The electrons' response keeps r²SCAN's own gap, which is about 4.7 eV on its k-mesh, though a mesh can miss the band edges. The cell is clamped, as above its acoustic resonances, so the part that a piezoelectric strain adds is left out.", "An assumed error of 0.06 eV/Å² in the force constants could change the largest r by about 8.47 pm/V.", "The product n³r is largest for about the same light and field as r.", "An assumed error of 0.06 eV/Å² in the force constants could change the r in the largest n³r over the permittivity by about 3.36 pm/V.", "The remaining notes are on the crystal's structure and ground state.", "The crystal's relaxation began in space group Cm with 10 atoms in the primitive cell, and ended within 0.03 Å of the higher symmetry of space group Imm2.", "Without spin–orbit coupling, a wide gap in r²SCAN of an oxide of Bi is typically within about 10% of the measured edge of absorption."]}, "run_times": {"this_property": ["r²SCAN DFPT Raman tensors and χ⁽²⁾ with their ground state (10 atoms, 3×3×3 k-mesh, 6×6×6 k-mesh for the density and further k-points of its own for the field's response): 84 s on 16 vCPUs (Intel Xeon).", "r²SCAN DFPT Γ-point phonons, permittivity and Born charges with their ground state (10 atoms, 75 k-points, further k-points of its own for the field's response): 33 s on 16 vCPUs (Intel Xeon).", "r²SCAN DFPT Γ-point phonons with their ground state (10 atoms, 7×7×7 k-mesh): 71 s on 16 vCPUs (Intel Xeon).", "Together these used 50 vCPU-minutes."]}}